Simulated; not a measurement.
{"formula": "Cd4OF6", "space_group": "P4_2/nmc", "property": "Seebeck coefficient against doping and temperature", "of": {"carriers": "electrons"}, "method": {"name": "Boltzmann equation at a constant relaxation time, on r²SCAN's bands with spin–orbit coupling", "program": "The DFT code and BoltzTraP2 26.3.1", "known_error": "In our only tests with gaps over 1 eV in r²SCAN, on three oxides and TiCoSb, whose gaps reach 2.2 eV, it fell short of all 14 measured coefficients, typically by a third."}, "notes": ["BoltzTraP2 interpolated the bands from 58 k-points that symmetry leaves distinct, and misses further points near the edges by about 2 meV.", "Each mass is that of one parabolic band with as many electrons and the same conductivity or Seebeck coefficient.", "The values without an axis are for grains of all orientations side by side.", "While one sign of carrier conducts, the coefficient depends on how the relaxation time changes with energy, and not on its length. The second set of values has scattering in proportion to the density of states, which in doped crystals missed measurements by more, nearly always falling short, and sometimes had the wrong sign.", "The highest power factor is sought among the dopings of 10¹⁷ to 10²¹ per cm³ that give the coefficient the carriers' own sign, and leave the Fermi level within 0.5 eV of the gap.", "Doping only moves the Fermi level in the static crystal's bands, which is crude at 10²¹ per cm³. Phonon drag and polarons are left out, and whether the crystal can be so doped or so heated isn't calculated.", "The remaining notes are on the crystal's structure and ground state.", "The gap of an oxide of Zn, Cd, In or tetravalent Sn in r²SCAN is often half the real one."], "caution": "Some of these results are doubtful; see the notes after them.", "structure": {"origin_choice": 2, "cell": {"a": 7.508, "c": 5.411}, "sites": [["Cd", "8g", 0.25, 0.002, 0.053], ["O", "2a", 0.75, 0.25, 0.75], ["F", "4d", 0.25, 0.25, 0.3232], ["F", "8f", 0.5372, 0.4628, 0.25]], "relaxed_in": "r²SCAN", "starting_structure": "a measured one from the Crystallography Open Database"}, "values": {"net_doping_per_cm3": [1e+18, 1e+19, 1e+20, 1e+21], "seebeck_coefficient_microvolt_per_K": {"300 K": [-366, -179, -52, null], "600 K": [-456, -262, -98, null], "900 K": [-510, -314, -137, null]}, "seebeck_coefficient_with_scattering_by_density_of_states_microvolt_per_K": {"300 K": [-317, -139, -32, null], "600 K": [-407, -216, -65, null], "900 K": [-460, -265, -96, null]}, "seebeck_coefficient_by_axis_microvolt_per_K": {"a": {"300 K": [-366, -179, -52, null], "600 K": [-456, -262, -98, null], "900 K": [-510, -314, -137, null]}, "c": {"300 K": [-366, -179, -52, null], "600 K": [-456, -262, -99, null], "900 K": [-510, -314, -137, null]}}, "conductivity_over_relaxation_time_1e18_per_ohm_m_s": {"300 K": [0.075, 0.74, 7.0, null], "600 K": [0.073, 0.72, 6.9, null], "900 K": [0.071, 0.71, 6.8, null]}, "conductivity_over_relaxation_time_by_axis_1e18_per_ohm_m_s": {"a": {"300 K": [0.076, 0.75, 7.1, null], "600 K": [0.074, 0.73, 7.0, null], "900 K": [0.072, 0.71, 6.9, null]}, "c": {"300 K": [0.073, 0.72, 6.9, null], "600 K": [0.071, 0.71, 6.8, null], "900 K": [0.069, 0.69, 6.7, null]}}, "fermi_level_above_the_conduction_band_bottom_eV": {"300 K": [-0.04, 0.03, 0.2, null], "600 K": [-0.14, -0.02, 0.19, null], "900 K": [-0.27, -0.08, 0.17, null]}, "conductivity_mass_in_electron_masses": {"300 K": [0.38, 0.38, 0.4, null], "600 K": [0.39, 0.39, 0.41, null], "900 K": [0.4, 0.4, 0.41, null]}, "seebeck_mass_in_electron_masses": {"300 K": [0.37, 0.37, 0.38, null], "600 K": [0.37, 0.37, 0.38, null], "900 K": [0.38, 0.38, 0.39, null]}, "highest_power_factor_over_relaxation_time_1e10_W_per_m_K2_s": {"300 K": 2.5, "600 K": 7.0, "900 K": 13}, "doping_at_that_power_factor_per_cm3": {"300 K": 2e+19, "600 K": 5e+19, "900 K": 1e+20}, "seebeck_coefficient_at_that_power_factor_microvolt_per_K": {"300 K": -134, "600 K": -135, "900 K": -130}, "gap_of_these_bands_eV": 2.49}, "ground_state": {"method": "r²SCAN", "program": "dft", "energy_above_hull_meV_per_atom": 0, "magnetic_order": "none"}, "notes_on_the_results": {"notes": ["The bands have a gap of 2.49 eV, against a gap of 2.50 eV without spin–orbit coupling.", "Within 0.3 eV of their bottom, the conduction bands have minima at Γ (one valley).", "A null Seebeck coefficient at one doping is where the Fermi level would lie over 0.5 eV beyond the gap, which wasn't calculated.", "The remaining notes are on the crystal's structure and ground state.", "Learned potentials relaxed some other structures of this formula and put them higher, and DFT didn't calculate them, so one may still be lower."]}, "run_times": {"this_property": ["r²SCAN+SOC single point with band energies, 3 runs (22 atoms, 45 k-points): from 19 s (bands at 17 k-points) to 61 s (bands at 49 k-points) on 16 vCPUs (Intel Xeon), summing to 2.1 min.", "BoltzTraP2, band interpolation and Boltzmann transport (22 atoms, 7 bands, 58 irreducible k-points): 4 s on 4 vCPUs (AMD EPYC).", "BoltzTraP2, band interpolation and search for valleys (22 atoms, 7 bands, 58 irreducible k-points): 3 s on 4 vCPUs (AMD EPYC).", "Together these used 35 vCPU-minutes."]}}